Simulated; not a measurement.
{"formula": "ZnS", "space_group": "P6_3mc", "property": "surface energy and band edges", "of": {"face": "(1 1 -2 1)", "terminations": ["Zn (out of ZnS), with ZnS at 0.10 Å beneath it as cut", "S (out of ZnS), with ZnS at 0.10 Å beneath it as cut"]}, "method": {"name": "r²SCAN on a slab", "program": "dft"}, "notes": ["The cut shares one plane's atoms unevenly between the two sides, and a face that ends in a whole plane can have very different values.", "The cut breaks 10.0 Zn–S (2.33 to 2.34 Å) bonds per nm², for the two new faces together.", "The slab's two sides differ, so its energy and stress are their means, and any pair of numbers is in the order of the terminations.", "The slab is bare and stoichiometric. A learned potential (PET-OMat) chose its cut.", "The remaining notes are on the crystal's structure and ground state.", "The gap in r²SCAN is typically 20 to 30% too narrow, by our tests."], "caution": "Some of these results are doubtful; see the notes after them.", "values": {"mean_surface_energy_J_per_m2": null, "ionisation_energy_eV": null, "electron_affinity_eV": null}, "structure": {"cell": {"a": 3.811, "c": 49.799}, "sites": [["Zn", "2a", 0, 0, 0], ["Zn", "2a", 0, 0, 0.1252], ["Zn", "2a", 0, 0, 0.3126], ["Zn", "2b", "1/3", "2/3", 0.0626], ["Zn", "2b", "1/3", "2/3", 0.2501], ["Zn", "2b", "1/3", "2/3", 0.4375], ["Zn", "2b", "1/3", "2/3", 0.6876], ["Zn", "2b", "1/3", "2/3", 0.875], ["S", "2a", 0, 0, 0.0469], ["S", "2a", 0, 0, 0.172], ["S", "2a", 0, 0, 0.3594], ["S", "2b", "1/3", "2/3", 0.1095], ["S", "2b", "1/3", "2/3", 0.297], ["S", "2b", "1/3", "2/3", 0.4844], ["S", "2b", "1/3", "2/3", 0.7345], ["S", "2b", "1/3", "2/3", 0.9219]], "relaxed_in": "r²SCAN", "starting_structure": "a measured one from the Crystallography Open Database", "slab": {"atoms": 288, "thickness_A": 17.1, "surface_cell": {"a": 6.6, "b": 49.94, "gamma": 86.2}}}, "ground_state": {"method": "r²SCAN", "program": "dft", "energy_above_hull_meV_per_atom": 0, "magnetic_order": "none"}, "notes_on_the_results": {"notes": ["As cut, the slab has an electric field inside, from a polar cut or from charge that passes between its sides, and it wasn't relaxed. Another termination of this face needn't have one. Such a field tilts a slab's levels, and makes its energy depend on its thickness. So its figures are unreliable, and none is given as a value."], "on_the_method": {"known_error": "None applies, since it gives no value."}}, "run_times": {"this_property": ["The learned potential PET-OMat, first guess at the structure, which DFT may not use (32 atoms): 7 s on 4 vCPUs (AMD EPYC).", "The learned potential PET-OMat, screening and relaxations of candidate slabs, 5 runs: from 14 s (at most 128 atoms) to 4.1 min (at most 200 atoms, 5 faces) on 16 vCPUs, summing to 11 min.", "r²SCAN relaxation in a fixed cell, 3 runs (cell with vacuum): from 2.7 min (128 atoms, 5 k-points, 5 steps) to 8.2 min (192 atoms, 6 k-points, 7 steps) on 16 vCPUs (AMD EPYC), summing to 15 min.", "r²SCAN relaxation in a fixed cell, 2 runs (288 atoms, 3 k-points, cell with vacuum, 5 steps): 4.9 to 6.1 min each on 32 vCPUs (AMD EPYC).", "r²SCAN relaxation in a fixed cell (192 atoms, 3 k-points, cell with vacuum, 4 steps): 10 s on one H100 GPU.", "r²SCAN single point (192 atoms, 4 k-points, cell with vacuum): 8 s on one H100 GPU.", "r²SCAN single point, 2 runs (32 atoms, 52 k-points): 54 s to 1.8 min each on 4 vCPUs.", "r²SCAN single point, 11 runs: from 48 s (32 atoms, 88 k-points) to 14 min (288 atoms, 4 k-points, cell with vacuum) on 16 vCPUs (AMD EPYC), summing to 48 min.", "r²SCAN single point, 4 runs (288 atoms, cell with vacuum): from 6.8 min (5 k-points) to 1.9 h (18 k-points) on 32 vCPUs, summing to 3.2 h.", "r²SCAN single point with band energies, 2 runs (288 atoms, cell with vacuum): 14 min (4 k-points, bands at 10 k-points) and 18 min (5 k-points, bands at 11 k-points) on 32 vCPUs (AMD EPYC).", "r²SCAN single point with band energies (32 atoms, 36 k-points, bands at 1 k-point): 32 s on 4 vCPUs (AMD EPYC).", "r²SCAN single point with band energies (192 atoms, 8 k-points, bands at 15 k-points, cell with vacuum): 18 min on 16 vCPUs (AMD EPYC).", "HSE06 single point (32 atoms, 36 k-points): 49 s on 32 vCPUs (AMD EPYC).", "HSE06 single point, out of memory, 2 runs (192 atoms, cell with vacuum): 24 s (2 k-points) and 42 s (3 k-points) on 16 vCPUs (AMD EPYC).", "HSE06 single point (128 atoms, 5 k-points, cell with vacuum): 5.2 h on 32 vCPUs (Intel Xeon).", "Together these used 316 vCPU-hours and 17 s of an H100.", "These runs were for 4 cuts of its faces together."]}}